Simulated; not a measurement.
{"formula": "LiGa(CO3)2", "space_group": "R-3", "property": "relaxed structure and formation energy", "method": {"name": "r²SCAN", "program": "dft", "known_error": "On oxides and halides in our tests, it missed measured formation enthalpies by 0.07 eV per atom and volumes by 1% on average. Its competing phases and elements may have used any of our builds. Put on one zero, their energies agreed within 0.13 meV per atom in nine of ten, but about one magnetic run in fifty ended in another state."}, "notes": ["A learned potential took the relaxation's first steps, and DFT finished it. No distortion of lower symmetry was looked for, except any that an order of spins or orbitals brings, so the crystal may be unstable against one.", "The hull is built from a list of measured and predicted phases of these elements, in the same method. Most of those were relaxed by a learned potential and then loosely by DFT, which in a few left the potential's cell as it was.", "The formation energy is relative to bcc Li, α-Ga, graphite and O₂ molecules.", "Our list of phases has no other structure of this formula, so none was compared.", "The gap in r²SCAN is typically 20 to 30% too narrow, by our tests."], "structure": {"cell": {"a": 4.577, "c": 14.829}, "sites": [["Li", "3a", 0, 0, 0], ["Ga", "3b", 0, 0, 0.5], ["C", "6c", 0, 0, 0.2435], ["O", "18f", 0.0166, 0.2884, 0.2445]], "relaxed_in": "r²SCAN", "before_relaxation": {"source": "a calculated one, made by putting other elements into a structure from the Materials Project or the Crystallography Open Database and relaxing it with the learned potential PET-OMat", "space_group": "R-3", "cell": {"a": 4.636, "c": 15.184}, "sites": [["Li", "3a", 0, 0, 0], ["Ga", "3b", 0, 0, 0.5], ["C", "6c", 0, 0, 0.243], ["O", "18f", 0.0151, 0.287, 0.2442]]}}, "values": {"formation_energy_eV_per_atom": -1.782, "energy_above_hull_meV_per_atom": 0, "cohesive_energy_eV_per_atom": 5.45, "band_gap_eV": 4.57, "gap_is_direct": false, "least_direct_gap_eV": 5.43, "density_g_per_cm3": 3.64, "volume_Å3_per_atom": 8.97, "magnetic_order": "none", "dimensions_of_bonding": 3, "is_polar": false, "nearest_neighbours_Å": {"C–O": 1.28, "Ga–O": 1.98, "Li–O": 2.16}, "neighbours": {"Li": "6 O at 2.16 Å [LiO₆ octahedron, angles 87 to 93°]", "Ga": "6 O at 1.98 Å [GaO₆ octahedron]", "C": "3 O at 1.28 Å", "O": "1 C at 1.28 Å, 1 Ga at 1.98 Å and 1 Li at 2.16 Å"}, "shortest_distances_of_other_pairs_Å": {"Li–Ga": 3.62}, "lowest_mixture_of_other_formulas": [{"formula": "CO2", "space_group": "Pa-3", "share_of_atoms": 0.45, "formation_energy_eV_per_atom": -1.365, "structure_is_from": "the Materials Project"}, {"formula": "Li2CO3", "space_group": "C2/c", "share_of_atoms": 0.3, "formation_energy_eV_per_atom": -2.024, "structure_is_from": "the Materials Project"}, {"formula": "Ga2O3", "space_group": "C2/m", "share_of_atoms": 0.25, "formation_energy_eV_per_atom": -2.087, "structure_is_from": "the Materials Project"}], "energy_above_that_mixture_meV_per_atom": -39}, "notes_on_the_results": {"notes": ["Through its 6 O, Li shares corners with 6 Ga and 6 C. Through its 6 O, Ga shares corners with 6 Li and 6 C. Through its 3 O, C shares corners with 3 Li and 3 Ga.", "The relaxed crystal is itself among the listed phases, one built by analogy with a form of NaGaC₂O₆.", "No moments survive from a start with parallel spins.", "The band gap is indirect, from a point near k = (0.2, 0.4, 1) to the zone-boundary point k = (0, 0, 1.5). The least direct gap lies at a point near k = (0.03, 0, 1.02). Here k is in the reciprocal axes of the conventional cell."]}, "run_times": {"relaxation_and_ground_state": ["The learned potential PET-MAD, first guess at the structure, which DFT may not use (10 atoms): 12 s on 4 vCPUs (AMD EPYC).", "r²SCAN single point, 2 runs (10 atoms): 5 s (100 k-points, spin-polarised) and 8 s (448 k-points) on 4 vCPUs (Intel Xeon).", "r²SCAN relaxation (10 atoms, 100 k-points, 5 steps): 6 s on 4 vCPUs (Intel Xeon).", "r²SCAN single point with band energies, 3 runs (10 atoms, 100 k-points): from 7 s (bands at 67 k-points) to 9 s (bands at 140 k-points) on 4 vCPUs (Intel Xeon), summing to 23 s.", "Together these used 3.6 vCPU-minutes."]}}